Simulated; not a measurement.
{"formula": "Ni2MnIn", "space_group": "Fm-3m", "property": "relaxed structure and ground state", "method": {"name": "PBE0", "program": "dft", "in_general": "The crystal is relaxed with density functional theory in a plane-wave PAW code, using PBE0, a hybrid functional with a quarter of exact exchange, with spin. DFT starts from a learned potential's guess (PET-MAD or PET-OMat) where that lies near the starting structure, and from the starting structure too where the guess goes far. A few collinear magnetic orders are tried wherever a moment survives, and the relaxation keeps the starting symmetry unless such an order lowers it. All this is at 0 K, for perfectly ordered crystals, without zero-point energy, spin–orbit coupling, a Hubbard U or long-range dispersion forces. Here r²SCAN relaxes each crystal first and searches its magnetic orders. PBE0 then relaxes it again on a coarser k-mesh, and its energy is corrected to the usual mesh by the change that r²SCAN shows between the two. In HSE06, where we tested it, that leaves an error of about 2 meV per atom in an insulator, and up to 20 in a metal. Where both functionals give a crystal no moments and a gap of over 0.15 eV, and r²SCAN shows that the coarser mesh displaces its structure, that is corrected in the same way.", "caveats": ["Elemental Ni's magnetic order and energy are in doubt, since its d orbitals have several states. In our tests in HSE06, a ferromagnet of lower symmetry lay 0.05 eV per atom below the cubic one that was compared.", "In a magnetic alloy or element, PBE0 has several states of the d orbitals, and one of lower symmetry may lie below this one. In our tests in HSE06 one did in four of eight such metals, by 0.04 to 0.21 eV per atom. Opposed spins can themselves lower the symmetry and reach such a state, so the difference between the two orders may be off by as much."]}, "notes": ["In a magnetic alloy or element, PBE0 has several states of the d orbitals, and one of lower symmetry may lie below this one. In our tests in HSE06 one did in four of eight such metals, by 0.04 to 0.21 eV per atom. Opposed spins can themselves lower the symmetry and reach such a state, so the difference between the two orders may be off by as much.", "PBE0 began from r²SCAN's result, and ran on a coarser k-mesh. Its energy is corrected to the usual mesh by the change that r²SCAN shows between the two, which in a metal leaves it uncertain by 5 to 20 meV per atom.", "Elemental Ni's magnetic order and energy are in doubt, since its d orbitals have several states. In our tests in HSE06, a ferromagnet of lower symmetry lay 0.05 eV per atom below the cubic one that was compared."], "values": {"volume_Å3_per_atom": 14.27, "density_g_per_cm3": 8.35, "formation_energy_eV_per_atom": -0.333, "band_gap_eV": 0.0, "magnetic_order": "ferromagnetic", "net_spin_moment_μB_per_formula_unit": 6.0, "largest_atomic_spin_moment_μB": 4.19}, "structure": {"cell": {"a": 6.112}, "sites": [["Ni", "8c", 0.25, 0.25, 0.25], ["Mn", "4a", 0, 0, 0], ["In", "4b", 0.5, 0.5, 0.5]], "relaxed_in": "PBE0", "starting_structure": "a measured one from the Crystallography Open Database", "before_relaxation": {"space_group": "Fm-3m", "cell": {"a": 6.075}, "sites": [["Ni", "8c", 0.25, 0.25, 0.25], ["Mn", "4a", 0, 0, 0], ["In", "4b", 0.5, 0.5, 0.5]]}}, "measured": ["Measured at an unlisted temperature: a = 6.075 Å (Buschow et al., Journal of Magnetism and Magnetic Materials 38, 1, 1983; COD 1537968). The relaxed volume is 1.8% larger."], "notes_on_the_results": {"notes": ["Relaxed Ni₂MnIn: space group Fm-3m, 4 atoms in the primitive cell, 14.27 Å³ per atom, 8.35 g/cm³", "Neighbours: Ni has 4 Mn at 2.65 Å, 4 In at 2.65 Å and 6 Ni at 3.06 Å. Mn has 8 Ni at 2.65 Å and 6 In at 3.06 Å. In has 8 Ni at 2.65 Å and 6 Mn at 3.06 Å.", "Formation energy: −0.333 eV per atom, from fcc Ni (space group Fm-3m, antiferromagnetic in the lowest state that our search found in PBE0, unlike the real metal), antiferromagnetic δ-Mn (space group Im-3m, not its usual form) and tetragonal In (space group I4/mmm).", "Magnetism: ferromagnetic, with a net moment of 6.00 μB per formula unit (μ₀M = 1.226 T). The moments within atomic spheres, whose radii are about 0.4 of each atom's shortest bond and so grow with it, are Ni 0.96, Mn 4.19 μB. r²SCAN searched the magnetic orders from six collinear starts, and its best with opposed spins was then relaxed in PBE0 too. In PBE0 that lies 104 meV per Ni or Mn atom above parallel spins, give or take 27 on these k-meshes. In r²SCAN itself, the best order with opposed spins lies 31 meV per Ni or Mn atom above parallel spins.", "r²SCAN had relaxed the crystal to 13.68 Å³ per atom.", "Band gap (PBE0): none, so it is a metal."]}, "run_times": {"this_calculation": ["r²SCAN single point, 10 runs (spin-polarised): from 5 s (4 atoms, 6×6×6 k-mesh) to 23 s (16 atoms, 128 k-points, light settings) on 4 vCPUs, summing to 2.1 min.", "r²SCAN single point (8 atoms, 864 k-points, spin-polarised): 9 s on 16 vCPUs (Intel Xeon).", "r²SCAN relaxation (4 atoms, 9×9×9 k-mesh, spin-polarised, 4 steps): 8 s on 4 vCPUs (AMD EPYC).", "r²SCAN relaxation, 2 runs (spin-polarised): 6 s (8 atoms, 392 k-points, 5 steps) and 11 s (4 atoms, 16×16×16 k-mesh, 4 steps) on 16 vCPUs.", "r²SCAN single point (4 atoms, 8×8×8 k-mesh, spin-polarised, light settings): 11 s on 4 vCPUs (AMD EPYC).", "PBE0 single point, 4 runs (spin-polarised): from 1.7 min (4 atoms, 8×8×8 k-mesh) to 9.4 min (8 atoms, 256 k-points) on 16 vCPUs, summing to 20 min.", "PBE0 relaxation, 2 runs (spin-polarised): 6.3 min (4 atoms, 8×8×8 k-mesh, 4 steps) and 13 min (8 atoms, 256 k-points, 5 steps) on 16 vCPUs (AMD EPYC).", "Together these used 11 vCPU-hours."]}}